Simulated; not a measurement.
{"formula": "Tl2Al2Sb2O7", "space_group": "P-3m1", "property": "Mössbauer parameters", "of": {"nucleus": "121Sb"}, "method": {"name": "r²SCAN", "program": "dft", "known_error": "In our tests its isomer shifts missed 16 measured ones by 0.5 mm/s on average, and its quadrupole couplings missed 83 measured ones of various elements, three of them Sb's, by 10% in the median."}, "notes": ["The parameters are for atoms at rest. Velocities are for the γ ray of 37.13 keV. The coupling is eQVzz, for the ground level's tabulated quadrupole moment Q of −543 mb (Stone, IAEA, INDC(NDS)-0833, 2021).", "The isomer shift is against InSb, from the density at the nucleus by a straight line that is fitted to the measured shifts of 16 sites. In our tests that line put InSb itself at +0.47 mm/s, and not at zero. How well it ranks similar crystals hasn't been tested.", "Spin–orbit coupling is left out, which can move the gradients at and beside Tl and Sb. In our tests it moved some heavy elements' by next to nothing, and Bi's in Bi₂Se₃ by over half.", "The remaining notes are on the crystal's structure and ground state.", "The gap in r²SCAN is typically 20 to 30% too narrow, by our tests."], "structure": {"cell": {"a": 5.686, "c": 8.345}, "sites": [["Tl", "2d", "1/3", "2/3", 0.4082], ["Al", "2c", 0, 0, 0.205], ["Sb", "2d", "1/3", "2/3", 0.8481], ["O", "1a", 0, 0, 0], ["O", "6i", 0.168, 0.832, 0.7193]], "relaxed_in": "r²SCAN", "starting_structure": "a calculated one, made by putting other elements into a structure from the Materials Project or the Crystallography Open Database and relaxing it with the learned potential PET-OMat"}, "values": {"sites": {"Sb": {"isomer_shift_mm_per_s": -1.1, "quadrupole_coupling_mm_per_s": 14.91, "Vzz_1e21_V_per_m2": -34.0, "asymmetry": 0, "Vzz_axis": "along c"}}}, "ground_state": {"method": "r²SCAN", "program": "dft", "energy_above_hull_meV_per_atom": 12, "magnetic_order": "none"}, "notes_on_the_results": {"notes": ["By Löwdin's projections, Sb's valence shell holds 1.56 s and 1.98 p electrons, of which the p orbital along the axis of Vzz holds 0.92 electrons, and the two across it 0.53 each on average. These counts move charge from anions to cations, so they compare only between sites with like neighbours, and to about 0.03 electron. In our tests such counts followed large changes of a gradient, but not always those of about 10%. In a few test crystals an s electron was worth about −19 mm/s of shift, and a p electron +1."]}, "run_times": {"this_property": ["r²SCAN single point with electric field gradients (13 atoms, 240 k-points): 11 s on 4 vCPUs (Intel Xeon).", "r²SCAN single point (13 atoms, 240 k-points): 11 s on 4 vCPUs (Intel Xeon).", "Together these used 88 vCPU-seconds."]}}